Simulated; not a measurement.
{"material": "amorphous SiO₂/largely crystalline HfO₂ with an oxide layer of 75% Be and 25% Li", "family": "dipole layers between amorphous silica and largely crystalline hafnia", "design": {"dopant": "Li", "codopant": "Be", "share": 75}, "added_cations_1e14_per_cm2": {"Be": 5.44, "Li": 1.81}, "method": "Learned potentials made this structure. NEP89 quenched the two films, and PET-MAD relaxed them, and then, with every mass set to 25 u, melted the middle of the stack at 5000 K, held it at 3200 K for 4.5 ps, cooled it to 1400 K in 9 ps and then to 100 K, and relaxed it. r²SCAN at 500 eV (PAW, Γ point, dipole correction) then relaxed it for up to 12 steps, towards 0.12 eV/Å. Atoms tagged 0 stayed where the potentials put them, and those tagged 2 moved as one body. The undoped stacks' and crystalline oxides' values were calculated beforehand in the DFT code, with the same PAW files. A threshold shift is the vacuum step of a blank, which is the same stack with a layer of HfO₂, less this stack's.", "check_against_measurements": "This method missed its check: for six elements, differences between mean shifts were 0.32 V off, where 0.25 was allowed and predicting no change gives 0.44. That supports a large change's direction, and not its size. The other quantities are unchecked. No measured shift was compared for Be. No measured shift was compared for Li.", "limits": "There is no silicon channel, gate metal or fixed charge, and the layer was put at the interface by hand. The potentials have no explicit long-range electrostatics. PET-MAD's energies favour large dipoles more than r²SCAN's do, so it probably exaggerates differences between layers. The slab's free faces can set its gap. The melt's height is fixed by an assumed volume for each oxide, which the added thickness mostly repeats.", "note": "This is one small glass. Its step scatters from glass to glass by 0.6 to 1.2 V, depending on the layer, so only the mean of many is a prediction. A state's shares are as the DFT code divides it among the atoms, and another division would give other shares.", "zero_of_the_shifts": "The blank only adds HfO₂ to HfO₂, which should shift nothing, yet its vacuum step lies 0.26 ± 0.05 V from that of the stack with no layer, for an unknown cause. So the zero of these shifts is unsure by about that much, and those from the blank were mostly more negative than the measured ones. This layer's mean shift is negative from the blank and positive from the stack with no layer, so the calculation doesn't show which way it moves a threshold.", "threshold_shift_of_all_cells_V": {"mean": -0.21, "standard_error": 0.079, "cells": 128, "mean_from_the_stack_with_no_layer": 0.055}, "r2SCAN": {"vacuum_step_hafnia_less_silica_eV": -2.282, "slab_gap_eV": 3.695, "highest_filled_state_shares": {"O": 0.94, "Si": 0.03, "Hf": 0.0, "Be": 0.03, "Li": 0.0}, "lowest_empty_state_shares": {"O": 0.42, "Si": 0.0, "Hf": 0.57, "Be": 0.0, "Li": 0.0}, "threshold_shift_V": 0.605, "largest_force_left_eV_per_angstrom": 0.065, "dopants": {"Be": {"effective_coordination_number": 3.4, "oxygen_bond_angstrom": 1.599, "share_of_its_oxygens_on_Si": 0.5, "share_of_its_oxygens_on_Hf": 0.62}, "Li": {"effective_coordination_number": 2.89, "oxygen_bond_angstrom": 1.972, "share_of_its_oxygens_on_Si": 0.43, "share_of_its_oxygens_on_Hf": 0.86}}, "Si_O_Si_bridges": 42, "oxygens_on_one_Si": 12, "O_O_bonds": 0}, "structure_from_the_learned_potentials": {"cell_angstrom": [10.5, 10.5, 28.0], "elements": "O O O O Si O O Si Si Si O O Si O O O O Si Si O O O O O Si Si O Si O O O O O Si Si Si O Si Si Si Si O O O O O O Si O O O O O O O O O O Si Si Si O O Si O O Si O O O Si O O O Hf O O Hf O O O Hf O O Hf O Hf Hf O O O O Hf Hf Hf O O O Hf Hf O O O O O O O Hf Hf Hf Hf O O Hf Hf O O O O Hf O O Hf Hf O Hf O Hf O O O Hf O O O O O O Hf O O O O O Be O O O O Be Li O O Be Be O Be Li Be", "tags": "010010111110011101101110100110101000000001110010011010100001000001101110212112121222212221121112211222222211111112221111121121121212121222221211111111111111111", "positions_angstrom": [[6.782, 2.084, 7.655], [9.041, 8.196, 10.965], [2.41, 1.189, 8.452], [6.141, 0.869, 5.416], [2.748, 7.854, 16.9], [6.708, 7.78, 6.684], [5.021, 7.627, 12.324], [10.394, 2.004, 11.106], [10.351, 5.05, 9.988], [5.59, 9.018, 12.971], [1.066, 3.598, 14.099], [4.824, 8.987, 5.536], [7.979, 6.825, 7.102], [10.08, 1.896, 12.664], [4.532, 6.258, 9.978], [0.851, 5.939, 10.874], [10.348, 5.186, 8.337], [2.342, 0.499, 9.884], [8.337, 7.105, 9.993], [9.706, 1.882, 8.058], [1.252, 1.174, 10.829], [7.128, 9.24, 12.595], [8.838, 5.605, 10.293], [5.014, 4.557, 7.852], [5.106, 0.985, 11.24], [10.426, 5.354, 6.722], [1.465, 5.712, 6.27], [2.412, 4.467, 13.911], [2.101, 9.422, 9.533], [2.702, 5.34, 8.548], [10.447, 3.488, 10.472], [10.083, 3.88, 6.165], [9.329, 1.127, 14.833], [9.359, 0.531, 8.892], [7.016, 2.098, 6.042], [4.957, 0.007, 6.144], [5.346, 5.989, 5.594], [6.513, 0.741, 8.512], [1.21, 9.049, 8.176], [5.143, 7.518, 6.204], [9.977, 2.309, 6.511], [6.805, 7.133, 10.491], [9.532, 9.722, 12.977], [2.026, 5.912, 13.381], [9.336, 6.486, 6.226], [7.905, 10.429, 8.531], [3.698, 0.94, 10.541], [2.366, 6.455, 7.421], [0.948, 1.643, 6.176], [1.243, 10.306, 14.093], [6.196, 0.914, 10.07], [7.331, 5.355, 7.291], [8.425, 7.214, 13.433], [8.602, 1.874, 5.702], [5.439, 2.366, 12.018], [1.222, 7.476, 7.966], [6.362, 3.542, 5.642], [3.753, 7.246, 7.067], [2.174, 0.802, 6.856], [5.518, 6.536, 11.224], [5.979, 4.816, 6.572], [10.334, 9.829, 8.451], [5.356, 10.391, 7.741], [4.13, 4.898, 9.169], [1.809, 9.721, 6.828], [3.589, 3.78, 12.998], [4.701, 3.778, 11.808], [3.577, 0.885, 6.036], [9.272, 1.047, 10.404], [4.073, 3.747, 10.296], [8.567, 8.511, 12.489], [8.545, 7.534, 8.422], [7.731, 5.567, 20.758], [10.001, 4.171, 18.726], [2.479, 6.686, 21.055], [0.707, 7.784, 13.12], [7.863, 2.843, 17.573], [9.481, 1.434, 21.056], [9.102, 6.611, 18.983], [7.729, 8.093, 20.566], [8.781, 4.077, 14.608], [4.229, 4.102, 22.155], [4.221, 2.846, 20.572], [5.98, 8.058, 22.518], [2.479, 1.437, 21.056], [6.722, 7.958, 16.567], [5.981, 6.684, 21.05], [4.229, 9.351, 22.153], [2.482, 5.252, 22.584], [2.489, 3.758, 17.886], [2.137, 7.775, 15.427], [0.726, 8.092, 20.568], [7.718, 7.957, 18.398], [0.974, 1.564, 14.958], [4.128, 2.467, 18.416], [5.983, 5.25, 22.578], [0.728, 2.843, 20.573], [7.766, 5.58, 16.978], [5.694, 9.749, 16.406], [5.981, 1.435, 21.054], [9.48, 2.807, 22.526], [2.477, 8.059, 22.524], [5.98, 10.499, 22.581], [2.481, 0.001, 22.582], [4.229, 0.32, 20.762], [7.729, 2.843, 20.57], [6.212, 5.765, 14.994], [8.29, 5.95, 14.929], [7.702, 0.847, 18.351], [0.718, 2.747, 18.135], [5.678, 6.06, 16.807], [3.512, 6.385, 17.242], [4.587, 1.345, 16.811], [0.73, 9.348, 22.153], [7.73, 9.347, 22.151], [9.481, 10.497, 22.583], [6.308, 2.49, 14.71], [1.653, 8.458, 17.965], [4.875, 4.075, 17.169], [8.065, 2.439, 15.573], [7.287, 0.535, 16.444], [7.73, 0.318, 20.764], [8.207, 4.657, 18.698], [4.499, 2.779, 15.342], [9.479, 8.056, 22.521], [0.53, 10.029, 18.438], [10.404, 5.938, 15.147], [7.732, 4.101, 22.151], [5.944, 1.677, 19.033], [9.479, 5.25, 22.58], [2.951, 1.746, 14.803], [0.73, 4.099, 22.157], [2.422, 1.409, 18.967], [5.979, 2.81, 22.522], [0.877, 0.771, 16.959], [0.73, 0.316, 20.763], [0.732, 5.565, 20.764], [2.479, 2.81, 22.528], [9.482, 6.684, 21.051], [4.221, 8.095, 20.568], [9.69, 1.32, 18.96], [4.229, 5.569, 20.763], [6.407, 9.643, 18.484], [4.012, 8.897, 17.128], [1.142, 6.588, 12.213], [6.218, 6.534, 18.872], [0.054, 3.128, 16.275], [3.204, 4.509, 15.357], [4.912, 10.297, 12.291], [3.184, 4.82, 16.941], [4.534, 9.248, 19.064], [5.671, 5.072, 11.947], [5.187, 9.195, 14.535], [1.113, 6.912, 14.463], [10.422, 4.302, 15.062], [9.138, 9.458, 18.194], [0.468, 9.247, 13.366], [2.816, 9.383, 14.482], [9.429, 0.718, 13.358]]}, "structure_after_r2SCAN": {"cell_angstrom": [10.5, 10.5, 28.0], "elements": "O O O O Si O O Si Si Si O O Si O O O O Si Si O O O O O Si Si O Si O O O O O Si Si Si O Si Si Si Si O O O O O O Si O O O O O O O O O O Si Si Si O O Si O O Si O O O Si O O O Hf O O Hf O O O Hf O O Hf O Hf Hf O O O O Hf Hf Hf O O O Hf Hf O O O O O O O Hf Hf Hf Hf O O Hf Hf O O O O Hf O O Hf Hf O Hf O Hf O O O Hf O O O O O O Hf O O O O O Be O O O O Be Li O O Be Be O Be Li Be", "tags": "010010111110011101101110100110101000000001110010011010100001000001101110212112121222212221121112211222222211111112221111121121121212121222221211111111111111111", "positions_angstrom": [[6.782, 2.084, 7.655], [9.15, 8.193, 10.956], [2.41, 1.189, 8.452], [6.141, 0.869, 5.416], [3.173, 7.741, 16.894], [6.708, 7.78, 6.684], [5.17, 7.597, 12.354], [10.372, 2.009, 11.084], [10.386, 5.048, 9.99], [5.799, 8.963, 12.999], [1.398, 3.436, 14.088], [4.824, 8.987, 5.536], [7.979, 6.825, 7.102], [10.034, 1.918, 12.63], [4.55, 6.253, 9.996], [0.933, 5.883, 10.886], [10.348, 5.186, 8.337], [2.349, 0.498, 9.894], [8.394, 7.127, 9.99], [9.706, 1.882, 8.058], [1.247, 1.201, 10.806], [7.36, 9.131, 12.724], [8.891, 5.634, 10.326], [5.014, 4.557, 7.852], [5.15, 0.933, 11.256], [10.426, 5.354, 6.722], [1.465, 5.712, 6.27], [2.707, 4.366, 13.939], [2.104, 9.423, 9.53], [2.702, 5.34, 8.548], [10.43, 3.484, 10.442], [10.083, 3.88, 6.165], [9.797, 1.026, 14.893], [9.359, 0.531, 8.892], [7.016, 2.098, 6.042], [4.957, 0.007, 6.144], [5.346, 5.989, 5.594], [6.513, 0.741, 8.512], [1.21, 9.049, 8.176], [5.143, 7.518, 6.204], [9.977, 2.309, 6.511], [6.855, 7.183, 10.454], [9.82, 9.647, 12.992], [2.307, 5.785, 13.349], [9.336, 6.486, 6.226], [7.905, 10.429, 8.531], [3.684, 0.84, 10.671], [2.366, 6.455, 7.421], [0.948, 1.643, 6.176], [1.584, 10.256, 14.012], [6.178, 0.872, 10.05], [7.331, 5.355, 7.291], [8.801, 7.138, 13.441], [8.602, 1.874, 5.702], [5.584, 2.328, 11.956], [1.222, 7.476, 7.966], [6.362, 3.542, 5.642], [3.753, 7.246, 7.067], [2.174, 0.802, 6.856], [5.602, 6.531, 11.191], [5.979, 4.816, 6.572], [10.334, 9.829, 8.451], [5.356, 10.391, 7.741], [4.13, 4.898, 9.169], [1.809, 9.721, 6.828], [3.898, 3.709, 13.05], [4.875, 3.748, 11.753], [3.577, 0.885, 6.036], [9.261, 1.033, 10.4], [4.12, 3.738, 10.3], [8.812, 8.46, 12.519], [8.545, 7.534, 8.422], [8.227, 5.431, 20.741], [10.441, 4.038, 18.786], [2.975, 6.55, 21.038], [1.071, 7.721, 13.135], [8.312, 2.752, 17.526], [9.977, 1.298, 21.039], [9.584, 6.5, 18.973], [8.225, 7.957, 20.549], [9.202, 3.954, 14.692], [4.725, 3.966, 22.138], [4.717, 2.709, 20.555], [6.476, 7.922, 22.501], [2.975, 1.301, 21.039], [7.09, 7.867, 16.54], [6.477, 6.548, 21.033], [4.725, 9.215, 22.136], [2.978, 5.116, 22.568], [2.961, 3.662, 17.953], [2.554, 7.674, 15.419], [1.222, 7.956, 20.552], [8.184, 7.827, 18.34], [1.415, 1.435, 15.033], [4.611, 2.35, 18.386], [6.479, 5.114, 22.561], [1.224, 2.707, 20.557], [8.248, 5.596, 16.975], [6.058, 9.678, 16.398], [6.476, 1.299, 21.038], [9.976, 2.671, 22.509], [2.973, 7.923, 22.507], [6.476, 10.363, 22.564], [2.977, -0.135, 22.565], [4.725, 0.184, 20.746], [8.225, 2.706, 20.554], [6.649, 5.556, 15.008], [8.731, 5.84, 14.922], [8.172, 0.713, 18.322], [1.198, 2.652, 18.176], [6.102, 5.974, 16.786], [3.932, 6.277, 17.234], [5.048, 1.248, 16.776], [1.225, 9.212, 22.136], [8.226, 9.211, 22.134], [9.976, 10.361, 22.566], [6.69, 2.347, 14.651], [2.067, 8.319, 17.958], [5.293, 3.971, 17.122], [8.427, 2.289, 15.534], [7.713, 0.406, 16.43], [8.226, 0.182, 20.747], [8.669, 4.567, 18.664], [4.895, 2.719, 15.281], [9.975, 7.92, 22.504], [0.99, 9.908, 18.453], [10.82, 5.827, 15.158], [8.227, 3.965, 22.134], [6.425, 1.552, 19.013], [9.975, 5.114, 22.563], [3.382, 1.625, 14.823], [1.226, 3.963, 22.14], [2.918, 1.273, 18.96], [6.475, 2.674, 22.506], [1.356, 0.633, 16.98], [1.226, 0.18, 20.746], [1.228, 5.429, 20.747], [2.974, 2.673, 22.511], [9.978, 6.548, 21.034], [4.717, 7.959, 20.552], [10.168, 1.198, 18.948], [4.725, 5.433, 20.746], [6.871, 9.518, 18.48], [4.426, 8.786, 17.176], [1.37, 6.49, 12.208], [6.698, 6.379, 18.863], [0.582, 3.057, 16.339], [3.505, 4.407, 15.382], [5.139, 10.255, 12.33], [3.616, 4.703, 16.955], [5.027, 9.122, 19.073], [5.833, 5.05, 11.858], [5.416, 9.132, 14.573], [1.503, 6.825, 14.45], [10.818, 4.167, 15.112], [9.589, 9.342, 18.179], [0.774, 9.178, 13.334], [3.138, 9.234, 14.376], [9.781, 0.655, 13.391]]}, "run_times": ["melt and quench of 2 cells with the learned potential PET-MAD, 64 runs (159 atoms): 2,230 to 5,603 s each on 4 vCPUs (AMD EPYC, Intel Xeon).", "r²SCAN relaxation, 128 runs (159 atoms): 107 to 1,411 s each on 16 vCPUs (AMD EPYC, Intel Xeon).", "HSE06 single point, 4 runs (159 atoms): 487 to 757 s each on 16 vCPUs (AMD EPYC, Intel Xeon)."]}